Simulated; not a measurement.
{"formula": "Ca2GeSi", "space_group": "Amm2", "property": "plasma frequency and Fermi velocity", "method": {"name": "r²SCAN", "program": "The DFT code and BoltzTraP2 26.3.1", "known_error": "In our tests on 28 metals, its plasma frequencies missed the measured ones by 13% in the median and were mostly too high, most of all in the magnets Fe and FeSn, at 1.7 and 2.6 times the measured."}, "notes": ["BoltzTraP2 interpolated the bands from 369 irreducible k-points. The sums over the Fermi surface are at 300 K, without spin–orbit coupling. The plasma frequency is Drude's, unscreened. All electrons are taken to have one mean free path λ, which isn't calculated. Correlations that make electrons heavier are left out."], "values": {"plasma_frequency_eV": 2.75, "rms_fermi_velocity_1e5_m_per_s": 4.53, "resistivity_times_mean_free_path_1e-16_ohm_m2": 31.6, "lowest_plasma_frequency_eV": 1.99, "highest_plasma_frequency_eV": 3.29, "resistivity_times_mean_free_path_along_best_axis_1e-16_ohm_m2": 22.4, "resistivity_times_mean_free_path_along_worst_axis_1e-16_ohm_m2": 52.2}, "structure": {"cell": {"a": 3.953, "b": 4.554, "c": 10.729}, "sites": [["Ca", "2a", 0, 0, 0], ["Ca", "2b", 0.5, 0, 0.2746], ["Ge", "2a", 0, 0, 0.7093], ["Si", "2b", 0.5, 0, 0.565]], "relaxed_in": "r²SCAN", "starting_structure": "a calculated one from the Open Quantum Materials Database"}, "ground_state": {"method": "r²SCAN", "program": "dft", "energy_above_hull_meV_per_atom": 6, "magnetic_order": "none"}, "notes_on_the_results": {"notes": ["The plasma frequency is 3.29 eV along a, 2.80 along b and 1.99 along c, with a root mean square of 2.75. On their own k-mesh, these sums have 0.34 states per eV and atom at the Fermi level.", "The resistivity times λ is 22.4 × 10⁻¹⁶ Ω m² along a, 32.1 along b and 52.2 along c, with a harmonic mean of 31.6."]}, "run_times": {"this_property": ["r²SCAN single point with band energies, 3 runs (4 atoms, 448 k-points): from 14 s (bands at 137 k-points) to 32 s (bands at 320 k-points) on 4 vCPUs (AMD EPYC), summing to 70 s.", "BoltzTraP2, band interpolation and Boltzmann transport, 2 runs (4 atoms, 3 bands): 5 s (137 irreducible k-points) and 5 s (369 irreducible k-points) on 4 vCPUs (AMD EPYC).", "Together these used 5.3 vCPU-minutes."]}}